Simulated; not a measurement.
{"formula": "Ba3Ta2S8", "space_group": "P2/m", "property": "orbital make-up of the electronic states", "method": {"name": "r²SCAN+rVV10, with Löwdin's projections of the states", "program": "our DFT code", "known_error": "In our tests on 61 crystals, our DFT code and VASP agreed within 0.05 eV on a centre and 1 point on a share nine times in ten, but another choice of orbitals often changes a share by 10 to 60% of itself, and typically moves a centre by 0.1 eV, or by 0.3 for an early metal's d and 0.7 for a metal's p."}, "notes": ["Our DFT code projects the states on free atoms' orbitals, made orthogonal by Löwdin's method, and our own script averages over energy, so counts and shares are approximate.", "A shell's centre is the mean energy of the middle 80% of its filled states, over all its element's atoms, and its marks are the means around their 10% and 90% points. Its count includes its share of the bonds, so a formally empty shell has one too.", "Energies are from the valence-band top, and states are counted down to −17 eV. A shell may have gaps between its marks, so its centre is a mean and needn't be a level. Weight in a distant band can pull a mark far out, and the centre too.", "The shares of the highest filled and the lowest empty state are means over any states that are degenerate with them. Those within 0.3 eV can differ, since a flatter band nearby can outweigh that state.", "The rest of the states lies in shells that aren't named, such as most elements' outer s, or in no orbital, as between the atoms. Most metals' empty p shells aren't projected on, so their neighbours' counts and shares take in part of that weight.", "The empty d shell of Ba is projected on for the shares, and not for the counts.", "The d shell of Ba is wide enough to take in part of the neighbours' states, so its weight in the filled states can be too high.", "These states are calculated without spin–orbit coupling, which would split Ba 5p and Ta 5d."], "caution": "The crystal's structure or ground state is in some doubt; see the notes after the results.", "structure": {"cell": {"a": 11.969, "b": 6.859, "c": 12.598, "beta": 108.95}, "sites": [["Ba", "1a", 0, 0, 0], ["Ba", "2m", 0.0949, 0, 0.365], ["Ba", "2m", 0.4555, 0, 0.3095], ["Ba", "2n", 0.2205, 0.5, 0.6564], ["Ba", "2n", 0.3171, 0.5, 0.0363], ["Ta", "1d", 0.5, 0, 0], ["Ta", "1h", 0.5, 0.5, 0.5], ["Ta", "2m", 0.2292, 0, 0.8276], ["Ta", "2n", 0.2329, 0.5, 0.3235], ["S", "2m", 0.1757, 0, 0.6315], ["S", "2m", 0.3208, 0, 0.0461], ["S", "2n", 0.0764, 0.5, 0.3952], ["S", "2n", 0.4441, 0.5, 0.2991], ["S", "4o", 0.1148, 0.257, 0.8465], ["S", "4o", 0.1871, 0.2479, 0.1977], ["S", "4o", 0.3469, 0.254, 0.4845], ["S", "4o", 0.4086, 0.2421, 0.8541]], "relaxed_in": "r²SCAN+rVV10", "starting_structure": "a measured one from the Crystallography Open Database"}, "values": {"filled_shells": {"Ba 5p": {"electrons_per_atom": 6.0, "centre_eV": -12.5, "lower_mark_eV": -13.2, "upper_mark_eV": -11.6}, "Ta 5d": {"electrons_per_atom": 3.6, "centre_eV": null, "lower_mark_eV": null, "upper_mark_eV": -1.8}, "S 3p": {"electrons_per_atom": 4.9, "centre_eV": -2.35, "lower_mark_eV": -4.2, "upper_mark_eV": -0.6}}, "shares_within_0.3_eV_of_the_valence_band_top_percent": {"S 3p": 93, "Ba 5d": 2, "Ta 5d": 2, "the rest": 2}, "shares_within_0.3_eV_of_the_conduction_band_bottom_percent": {"Ta 5d": 51, "S 3p": 34, "Ba 5d": 8, "the rest": 8}, "shares_of_the_highest_filled_state_percent": {"S 3p": 96, "Ba 5d": 1, "Ta 5d": 1, "the rest": 1}, "shares_of_the_lowest_empty_state_percent": {"Ta 5d": 54, "S 3p": 29, "Ba 5d": 9, "the rest": 8}}, "ground_state": {"method": "r²SCAN+rVV10", "program": "our DFT code", "energy_above_hull_meV_per_atom": 0, "magnetic_order": "none"}, "notes_on_the_results": {"notes": ["Part of Ta 5d lies far down, among the s bands, which pull its lower mark down to −10.5 eV, and can pull its centre too, which comes out at −3.90 eV, so neither is given as a value.", "The highest energy at which Ba 5p holds most of the states is −12.27 eV, with no empty range between that and the next filled states.", "The remaining notes are on the crystal's structure and ground state.", "At its size, the gap in r²SCAN+rVV10 is typically 20 to 40% too narrow, by our tests, and can be under half the real one."]}, "run_times": {"this_property": ["Our DFT code, r²SCAN+rVV10 single point with density of states, 2 runs (39 atoms, 45 k-points, 200-point k-mesh for the density of states): 2.4 to 2.5 min each on 16 vCPUs (AMD EPYC).", "Of these, the runs added for the analysis of the shells (methods run: r²SCAN+rVV10) used 40 vCPU-minutes.", "Of these, the runs added for the analysis of the band edges (methods run: r²SCAN+rVV10) used 38 vCPU-minutes.", "A calculation may also rest on runs that weren't added for it."]}}